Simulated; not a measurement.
{"property": "adsorption energy", "adsorbate": "Ru(EtCp)2", "adsorbate_name": "bis(ethylcyclopentadienyl)ruthenium", "adsorbate_formula": "C14H18Ru", "surface": "bare monoclinic WO₃(001)", "series": ["Adsorption of compounds of Ru on bare monoclinic WO₃(001), changing the ligands", "Adsorption of Ru(EtCp)2 on bare oxides, changing the oxide"], "definition": "The energy of the slab with one adsorbate, less those of the relaxed clean slab and the free adsorbate, so that a negative one means binding. It has no zero-point, thermal or spin–orbit term.", "method": "Plane-wave PAW DFT, with a dipole correction and Gaussian smearing of 0.01 eV, extrapolated to none. r²SCAN+rVV10 relaxed the slabs at a cutoff of 570 eV with a shifted 2×2 mesh. rev-vdW-DF2, RPBE-D3 and HSE06-D3 are self-consistent single points on those structures, at 510 eV. D3 is the dftd3 library's, with zero damping for RPBE and Becke–Johnson damping for HSE06. The free adsorbate is in a box, at Γ, relaxed from a conformer that the learned potential OrbMol chose. The DFT code's cutoffs are the middle of a smooth edge, and its single points have its search for lower electronic states. Its runs with the adsorbate are spin-polarised, with a free moment. This state may have a partly filled band, so it and the clean slab also had single points with a shifted 4×4 mesh. Those lower its energy in r²SCAN+rVV10 by 0.16 eV (14% of the first value), and give the values here. The structures were relaxed on the first mesh, from which the levels, moments and other properties come too. The lowest few structures were ranked again on the denser mesh, which gives the other relaxed structures' energies.", "slab": "The slab was cut from the bulk crystal, with 4 layers of octahedra, of which the lowest 2 are held. Half of the outer W keep their upright O. Its back is bare and relaxed. Its cell has 96 O and 32 W, and one adsorbate on one side, which is 0.92 per nm².", "search": "The learned potential PET-MAD with D3 and another learned potential proposed poses from 240 starts and 48 further moves. DFT took a few steps in 14 trials, and went on to relax 4. The search was for the whole molecule, and didn't look for its reactions, whose products may lie much lower. A further search with PET-MAD, from 80 more starts, let the molecule's ligands slip on its metal, and DFT's trials include its best whole poses. Starts were put in contact, so a barrier may lie between the gas and a structure here.", "known_errors": "Against 25 measured energies of small molecules on bare MgO, TiO₂ and ZnO, r²SCAN+rVV10 passed our check. It missed them by 0.12 eV on average (20% of their mean), always binding too strongly, and changes between like cases by 0.08 eV (23%). The other methods' errors in the energies were 9% in rev-vdW-DF2, 17% in RPBE-D3, 24% in HSE06-D3 and 19% in ωB97M-V. None of those adsorbates had Ru, so this case counts as unchecked. In 76 adsorptions of molecules on silicon and, less often, its oxide and nitride, mostly weak ones, the mean differences from our values corrected to CCSD(T) were 8% (0.05 eV) for r²SCAN+rVV10, 10% for rev-vdW-DF2, 12% for ωB97M-V, 15% for RPBE-D3 and 17% for HSE06-D3. In 70 random cases, two searches that were at least as thorough as this one differed by over 0.05 eV in five (by up to 1.2 eV, or about 50%), and in a sixth only one of them found a minimum with the molecule whole. So a lower structure is missed in a few per cent or more. In 25 cases, 1.3 to 2 times the area moved the energy by 0.02 eV on average (1%), and 0.19 at most. In 27 cases on nine crystalline faces, a slab half as thick again moved it by 0.01 eV on average (1%) and 0.08 at most, but on rutile TiO₂(110) the thickness moved it by up to 0.3 eV (12%).", "notes": ["The crystal's relaxed lattice is up to 2.5% from the measured one (Acta Cryst. B 25, 1420), and the slab's W planes lie 3 to 4% further apart than in that relaxed crystal.", "Relaxed again without the slab, the molecule ended 0.01 eV below its first form in r²SCAN+rVV10, and the energies count from that lower one, which needn't be the lower in the other functionals."], "doubts": ["Some of these results are doubtful; see the notes after them."], "adsorption_energy_eV": {"r²SCAN+rVV10": -1.35, "rev-vdW-DF2": -1.17, "RPBE-D3": -1.38, "HSE06-D3": null}, "why_null": {"HSE06-D3": "It was run only on the first mesh, which is too coarse for this state."}, "agreement": "The 3 functionals agree on the sign. They span 0.21 eV, or 16% of r²SCAN+rVV10's value.", "energy_from_the_free_adsorbate_on_the_first_mesh_which_is_too_coarse_eV": {"r²SCAN+rVV10": -1.18, "rev-vdW-DF2": -1.01, "RPBE-D3": -1.22, "HSE06-D3": -1.14}, "log10_of_the_desorption_rate_per_s": {"about": "Only an estimate, which takes the binding energy for the barrier. Its prefactor of 1e16 per second is assumed, and could be off by two or three powers of ten. Each 0.1 eV of error in the energy is about another, and r²SCAN+rVV10 mostly binds too strongly, so the true rate is probably higher, and may lie outside the range. A reaction may come first.", "150 °C": {"r²SCAN+rVV10": 0, "range_over_the_functionals": [0, 2]}, "300 °C": {"r²SCAN+rVV10": 4, "range_over_the_functionals": [4, 6]}}, "in_r²SCAN+rVV10": {"geometry": {"about": "A bond here is a distance within 0.4 Å of the sum of two covalent radii, or 0.3 Å with H.", "binding": "No atom of it is within bonding distance of the surface, and it has no ordinary hydrogen bond.", "pair_that_comes_nearest_to_a_bond_ang": {"adsorbate C to surface W": 3.15}, "height_of_its_lowest_C_over_the_outermost_O_ang": 0.73, "its_most_changed_bonds_free_and_adsorbed_ang": {"Ru–C": [[2.179, 2.211], [2.183, 2.206], [2.18, 2.196], [2.183, 2.199]]}, "largest_move_in_the_slab_but_for_H_ang": {"O": 0.08}, "shortest_distance_to_its_periodic_images_ang": 3.7}, "parts_of_the_energy_on_the_first_mesh_eV": {"straining_the_slab": 0.05, "straining_the_adsorbate": 0.09, "between_its_periodic_images_without_the_slab": -0.04, "joining_the_two_in_those_shapes": -1.28}, "rVV10's_term_within_the_whole_eV": -0.71, "bader_charges_e": {"net_on_the_adsorbate's_atoms": 0.38}, "dipole_of_the_free_adsorbate_debye": 0.44, "shift_of_the_vacuum_level_on_adsorption_eV": -1.46, "moments_muB": {"free_adsorbate": 0.0, "clean_slab": 0.0, "slab_with_the_adsorbate": 0.0, "of_which_on_the_adsorbate_by_hirshfeld": -0.34, "largest_on_an_atom_of_the_slab": {"W": 0.04}}, "other_relaxed_structures": [{"binding": "No atom of it is within bonding distance of the surface, and it has no ordinary hydrogen bond.", "energy_from_the_same_zero_eV": -1.32}], "structure": {"about": "In Å, from the slab's nearest atom, with z along the outward normal.", "cell_ang": [[10.416, 0.0, 0.0], [-0.042, 10.416, 0.0], [0.0, 0.0, 40.0]], "adsorbate": ["Ru -2.01 -2.48 2.87", "C -3.99 -1.72 2.25", "C -2.98 -1.04 1.51", "C -2.72 0.43 1.50", "C -3.48 1.21 2.57", "C -2.26 -2.04 0.77", "C -2.84 -3.32 1.05", "C -3.91 -3.12 1.97", "H -4.71 -1.26 2.92", "H -1.64 0.60 1.59", "H -2.99 0.81 0.51", "H -4.55 1.12 2.42", "H -3.22 2.26 2.53", "H -3.24 0.83 3.57", "H -1.37 -1.85 0.18", "H -2.51 -4.27 0.65", "H -4.55 -3.89 2.37", "C -0.27 -3.63 3.51", "C 0.09 -2.24 3.48", "C 1.19 -1.60 2.70", "C 1.65 -2.37 1.47", "C -0.76 -1.57 4.42", "C -1.63 -2.53 5.03", "C -1.32 -3.80 4.47", "H 0.16 -4.41 2.90", "H 0.88 -0.60 2.40", "H 2.04 -1.46 3.38", "H 0.82 -2.54 0.79", "H 2.07 -3.35 1.74", "H 2.43 -1.81 0.95", "H -0.75 -0.51 4.61", "H -2.38 -2.32 5.78", "H -1.82 -4.73 4.70"], "nearest_atoms_of_the_slab": ["O 0.00 0.00 0.00", "O -0.29 -4.91 0.05", "O -1.26 -1.08 -2.20", "O 1.11 -3.37 -1.73", "O -4.11 1.83 -1.71", "O -5.60 0.32 0.04", "O -1.53 1.53 -1.73", "O -5.25 -5.21 0.03", "W -2.73 -2.23 -2.34", "O -1.54 -3.67 -2.07", "O -3.83 -0.83 -1.75", "O -4.08 -3.42 -1.71", "W -0.03 0.32 -1.67", "W -5.33 0.37 -1.63", "W 2.56 -2.33 -2.38", "W -0.08 -4.85 -1.63", "O 1.40 -0.85 -2.18", "O 3.67 -3.70 -1.73", "O 3.97 -1.13 -2.13", "O -3.79 -6.06 -2.14", "W -2.67 2.88 -2.37", "W -5.24 -4.90 -1.64", "O -1.22 -6.34 -2.12"]}}, "orbital_levels_from_the_vacuum_eV": {"about": "A thin slab's edges differ from a thick crystal's, and may be those of either face. An empty level within 1.2 eV of the vacuum is left out.", "r²SCAN+rVV10": {"clean_slab_over_the_whole_zone": {"highest_filled": -8.24, "lowest_empty": -6.9}, "free_adsorbate": {"highest_filled": -4.72}, "clean_slab_on_the_mesh": {"highest_filled": -8.37, "lowest_empty": -6.31}, "with_the_adsorbate_on_the_mesh": {"highest_filled": -4.89, "lowest_empty": -4.88, "shares_of_those_on_the_adsorbate": [0.74, 0.28]}}, "HSE06": {"clean_slab_over_the_whole_zone": {"highest_filled": -8.99, "lowest_empty": -6.78}, "free_adsorbate": {"highest_filled": -5.5}, "clean_slab_on_the_mesh": {"highest_filled": -9.12, "lowest_empty": -6.17}, "with_the_adsorbate_on_the_mesh": {"highest_filled": -5.28, "lowest_empty": -5.23, "shares_of_those_on_the_adsorbate": [0.78, 0.22]}}}, "notes_on_the_results": {"doubts": ["With the adsorbate the slab has little or no gap in r²SCAN+rVV10, so the energy may depend more than usual on the cell, the mesh and the functional."]}, "runs_below": "They are those on the slab with its adsorbate, and any that ran out of memory. The references' had like inputs, and are left out with their warnings. The first steps were stopped after six on purpose, which the DFT code can call a failure.", "run_times": ["run in the DFT code that needed more memory, 3 runs: 72 to 264 s each on 8 vCPUs (AMD EPYC, Intel Xeon).", "relaxations with a learned potential, and not DFT (161 atoms): 48 s on one shared H100.", "search for poses with the learned potential PET-MAD-S 1.6.0 and D3, 2 runs (161 atoms): 1,721 to 2,266 s each on 16 vCPUs (Intel Xeon).", "r²SCAN+rVV10 first steps from several poses in the DFT code, 4 runs (161 atoms): 823 to 2,663 s each on 8 vCPUs (AMD EPYC, Intel Xeon).", "r²SCAN+rVV10 relaxation, 4 runs (161 atoms): 490 to 1,576 s each on 8 vCPUs (AMD EPYC, Intel Xeon).", "r²SCAN+rVV10 single point, 4 runs (161 atoms): 764 to 2,805 s each on 16 vCPUs (AMD EPYC, Intel Xeon).", "r²SCAN+rVV10 relaxation, 2 runs (161 atoms): 1,364 to 2,202 s each on 16 vCPUs (AMD EPYC, Intel Xeon).", "rev-vdW-DF2 and RPBE single points (161 atoms): 1,859 s on 16 vCPUs (Intel Xeon).", "run in the DFT code that needed more memory: 5,268 s on 32 vCPUs (Intel Xeon).", "run in the DFT code that needed more memory: 6,756 s on 60 vCPUs (Intel Xeon).", "HSE06 single point (161 atoms): 6,679 s on 32 vCPUs (Intel Xeon).", "run in the DFT code that needed more memory: 2,785 s on 16 vCPUs (Intel Xeon).", "r²SCAN+rVV10 single point, 2 runs (161 atoms): 478 to 1,796 s each on 60 vCPUs (AMD EPYC).", "rev-vdW-DF2 single point (161 atoms): 497 s on 60 vCPUs (AMD EPYC).", "RPBE single point (161 atoms): 748 s on 60 vCPUs (Intel Xeon)."]}